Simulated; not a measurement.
{"formula": "LiBaBi", "space_group": "P6_3/mmc", "property": "relaxed structure and formation energy", "method": {"name": "r²SCAN+rVV10", "program": "our DFT code"}, "notes": ["A learned potential took the relaxation's first steps, and DFT finished it. No distortion of lower symmetry was looked for, except any that an order of spins or orbitals brings, so the crystal may be unstable against one.", "The values with spin–orbit coupling rest on a further run, with no atom moved. All the others leave it out. In our tests on six compounds, our DFT code and VASP differed by 0.01 eV per atom on average in the coupling's effect on the formation energy.", "The hull is built from a list of measured and predicted phases of these elements, in the same method. Most of those were relaxed by a learned potential and then loosely by DFT, which in a few left the potential's cell as it was.", "Without spin–orbit coupling, which lowers free atoms of Tl, Pb, Bi and Po, the cohesive energy is too high.", "The formation energy is relative to bcc Li, bcc Ba and rhombohedral Bi.", "Its two gaps alone don't show whether spin–orbit coupling has inverted the bands.", "Without spin–orbit coupling, the gap in r²SCAN+rVV10 of a compound of Pb, Bi or Po can be far wider than the real one, as it is in PbTe and Bi₂Te₃.", "With spin–orbit coupling a gap in r²SCAN+rVV10 is usually too narrow, unless the bands are inverted, so it needn't be nearer the real one than the gap without."], "values": {"formation_energy_eV_per_atom": -1.034, "energy_above_hull_meV_per_atom": 0, "cohesive_energy_eV_per_atom": 3.16, "band_gap_eV": 0.92, "gap_is_direct": false, "least_direct_gap_eV": 1.03, "density_g_per_cm3": 5.92, "volume_Å3_per_atom": 33.01, "magnetic_order": "none", "formation_energy_with_spin_orbit_eV_per_atom": -1.015, "band_gap_with_spin_orbit_eV": 0.38, "least_direct_gap_with_spin_orbit_eV": 0.5, "dimensions_of_bonding": 3, "is_polar": false, "nearest_neighbours_Å": {"Li–Bi": 2.88, "Li–Ba": 3.68}, "neighbours": {"Li": "3 Bi at 2.88 Å and 6 Ba at 3.68 Å", "Ba": "6 Li at 3.68 Å and 6 Bi at 3.68 Å", "Bi": "3 Li at 2.88 Å and 6 Ba at 3.68 Å"}, "lowest_mixture_of_other_formulas": [{"formula": "Li4BaBi2", "space_group": "R-3m", "share_of_atoms": 0.583, "formation_energy_eV_per_atom": -0.811, "structure_is_from": "Alexandria"}, {"formula": "Ba3Bi2", "space_group": "I-42d", "share_of_atoms": 0.417, "formation_energy_eV_per_atom": -1.177, "structure_is_by_analogy": true}], "energy_above_that_mixture_meV_per_atom": -70}, "structure": {"cell": {"a": 4.991, "c": 9.181}, "sites": [["Li", "2c", "1/3", "2/3", 0.25], ["Ba", "2a", 0, 0, 0], ["Bi", "2d", "1/3", "2/3", 0.75]], "relaxed_in": "r²SCAN+rVV10", "before_relaxation": {"source": "a calculated one from the Open Quantum Materials Database", "space_group": "P6_3/mmc", "cell": {"a": 5.01, "c": 9.203}, "sites": [["Li", "2c", "1/3", "2/3", 0.25], ["Ba", "2a", 0, 0, 0], ["Bi", "2d", "1/3", "2/3", 0.75]]}}, "notes_on_the_results": {"notes": ["Another structure of this formula, one built by analogy with a form of LiSrBi, in space group Pnma, lies 3 meV per atom above the crystal, which counts as a tie, and its volume is about 4% smaller.", "The relaxed crystal is itself among the listed phases, one built by analogy with a form of LiBaSb.", "No moments survive from a start with parallel spins.", "The band gap is indirect, from Γ to M. The least direct gap lies at Γ."], "on_the_method": {"known_error": "On compounds with a large volume per atom in our tests, it missed measured formation enthalpies by 0.06 eV per atom and volumes by 1.7% on average. Its competing phases and elements may have used any of our builds. Put on one zero, their energies agreed within 0.13 meV per atom in nine of ten, but about one magnetic run in fifty ended in another state."}}, "run_times": {"relaxation_and_ground_state": ["The learned potential PET-MAD, first guess at the structure, which DFT may not use (6 atoms): 9 s on 4 vCPUs (Intel Xeon).", "Our DFT code, r²SCAN+rVV10 single point, 3 runs (6 atoms): from 8 s (75 k-points, spin-polarised) to 12 s (256 k-points) on 4 vCPUs (Intel Xeon), summing to 28 s.", "Our DFT code, r²SCAN+rVV10 relaxation, 2 runs (6 atoms): 7 s (144 k-points, 2 steps) and 16 s (75 k-points, 5 steps) on 4 vCPUs (Intel Xeon).", "Our DFT code, r²SCAN+rVV10 single point with band energies, 2 runs (6 atoms, 196 k-points): 12 s (bands at 18 k-points) and 19 s (bands at 84 k-points) on 4 vCPUs (Intel Xeon).", "Our DFT code, r²SCAN+rVV10+SOC single point with band energies (6 atoms, 75 k-points, bands at 9 k-points): 17 s on 4 vCPUs (Intel Xeon).", "Our DFT code, r²SCAN+rVV10+SOC single point with band energies (6 atoms, 75 k-points, with a search for the band edges over many further k-points): 6 s on 16 vCPUs (Intel Xeon).", "Together these used 8.8 vCPU-minutes."]}}